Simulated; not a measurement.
{"formula": "RuO2", "space_group": "P4_2/mnm", "property": "the electronic and static permittivities, Born charges and optical vibrations at Γ", "method": {"name": "the dielectric response, starting from the crystal as relaxed in r²SCANh", "program": "our DFT code", "as_run": ["A magnet's response isn't set up here in r²SCANh, and r²SCAN gave no gap of 0.3 eV or more, so the crystal was relaxed again in PBEsol+U, with a U of 3.5 eV on Ru. Its cell is then 0.3% larger."], "in_general": "Perturbation theory gives the electronic permittivity and, except in most magnets, the Born charges. Where it can't take the ground state's functional, another stands in. Harmonic vibrations give the ions' part. Against measurements, r²SCAN's electronic permittivity was typically 5% off (HSE06's 2%), at worst 31% high or 66% low, and the top frequency 3%. Across 120 crystals, r²SCAN's static permittivity was typically 4% off below 20, and 21% above. Our DFT code gives the electrons' response and force constants. A repeat uses VASP. Our own scripts take slopes where runs give only forces or Berry phases, impose symmetry and sum rules, find the modes, and apply Gonze and Lee's formulas."}, "structure": {"cell": {"a": 4.499, "c": 3.107}, "sites": [["Ru", "2a", 0, 0, 0], ["O", "4f", 0.3043, 0.3043, 0]], "relaxed_in": "r²SCANh", "starting_structure": "a measured one from the Crystallography Open Database"}, "values": {"electronic_permittivity": null, "static_permittivity": null, "refractive_index": null, "birefringence": null, "lowest_optical_vibration_at_Γ_in_cm⁻¹": null, "highest_vibration_at_Γ_without_the_longitudinal_shift_in_cm⁻¹": null, "highest_vibration_at_Γ_with_the_longitudinal_shift_in_cm⁻¹": null}, "notes_on_the_results": {"notes": ["Permittivity: no result. A magnet's response isn't set up here in r²SCANh, and r²SCAN gave no gap of 0.3 eV or more, so the crystal was relaxed again in PBEsol+U, with a U of 3.5 eV on Ru. Its cell is then 0.3% larger. In PBEsol+U the crystal has no gap, so it screens a steady field completely."]}, "run_times": {"this_calculation": ["Our DFT code, r²SCAN single point, 2 runs (6 atoms, spin-polarised): 35 s (144 k-points) and 48 s (1,408 k-points) on 4 vCPUs (Intel Xeon).", "Our DFT code, r²SCAN relaxation, 2 runs (6 atoms, 588 k-points, spin-polarised): 21 s (6 steps) and 21 s (4 steps) on 16 vCPUs.", "Our DFT code, PBEsol+U single point, 13 runs (6 atoms, spin-polarised): from 3 s (72 k-points, light settings) to 38 s (1,408 k-points) on 4 vCPUs, summing to 2.2 min.", "Our DFT code, PBEsol+U search for the lowest filling of the orbitals, 2 runs (6 atoms, 54 k-points, spin-polarised, light settings): 2 to 17 s each on 4 vCPUs (AMD EPYC).", "Our DFT code, PBEsol+U relaxation (6 atoms, 588 k-points, spin-polarised, 4 steps): 44 s on 4 vCPUs (Intel Xeon).", "Our DFT code, PBEsol+U single point with band energies, 3 runs (6 atoms, 1,408 k-points, spin-polarised): from 12 s (bands at 878 k-points) to 13 s (bands at 527 k-points) on 16 vCPUs (AMD EPYC), summing to 37 s.", "Our DFT code, PBEsol+U single point with band energies, 2 runs (6 atoms, 1,408 k-points, spin-polarised): 20 s (bands at 26 k-points) and 21 s (bands at 55 k-points) on 4 vCPUs (Intel Xeon).", "Together these used 42 vCPU-minutes."]}}